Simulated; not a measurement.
{"material": "amorphous SiO₂/largely crystalline HfO₂ with an oxide layer of 75% B and 25% Nb", "family": "dipole layers between amorphous silica and largely crystalline hafnia", "design": {"dopant": "Nb", "codopant": "B", "share": 75}, "added_cations_1e14_per_cm2": {"B": 5.44, "Nb": 1.81}, "method": "Learned potentials made this structure. NEP89 quenched the two films, and PET-MAD relaxed them, and then, with every mass set to 25 u, melted the middle of the stack at 5000 K, held it at 3200 K for 4.5 ps, cooled it to 1400 K in 9 ps and then to 100 K, and relaxed it. r²SCAN at 500 eV (PAW, Γ point, dipole correction) then relaxed it for up to 12 steps, towards 0.12 eV/Å. Atoms tagged 0 stayed where the potentials put them, and those tagged 2 moved as one body. The undoped stacks' and crystalline oxides' values were calculated beforehand in the DFT code, with the same PAW files. A threshold shift is the vacuum step of a blank, which is the same stack with a layer of HfO₂, less this stack's.", "check_against_measurements": "This method missed its check: for six elements, differences between mean shifts were 0.32 V off, where 0.25 was allowed and predicting no change gives 0.44. That supports a large change's direction, and not its size. The other quantities are unchecked. No measured shift was compared for B. No measured shift was compared for Nb.", "limits": "There is no silicon channel, gate metal or fixed charge, and the layer was put at the interface by hand. The potentials have no explicit long-range electrostatics. PET-MAD's energies favour large dipoles more than r²SCAN's do, so it probably exaggerates differences between layers. The slab's free faces can set its gap. The melt's height is fixed by an assumed volume for each oxide, which the added thickness mostly repeats.", "note": "This is one small glass. Its step scatters from glass to glass by 0.6 to 1.2 V, depending on the layer, so only the mean of many is a prediction. A state's shares are as the DFT code divides it among the atoms, and another division would give other shares.", "zero_of_the_shifts": "The blank only adds HfO₂ to HfO₂, which should shift nothing, yet its vacuum step lies 0.26 ± 0.05 V from that of the stack with no layer, for an unknown cause. So the zero of these shifts is unsure by about that much, and those from the blank were mostly more negative than the measured ones. This layer's mean shift is negative from the blank and positive from the stack with no layer, so the calculation doesn't show which way it moves a threshold.", "threshold_shift_of_all_cells_V": {"mean": -0.099, "standard_error": 0.079, "cells": 126, "mean_from_the_stack_with_no_layer": 0.168}, "r2SCAN": {"vacuum_step_hafnia_less_silica_eV": 0.432, "slab_gap_eV": 2.81, "highest_filled_state_shares": {"O": 0.96, "Si": 0.0, "Hf": 0.04, "B": 0.0, "Nb": 0.0}, "lowest_empty_state_shares": {"O": 0.33, "Si": 0.01, "Hf": 0.04, "B": 0.0, "Nb": 0.62}, "threshold_shift_V": -1.228, "largest_force_left_eV_per_angstrom": 0.106, "dopants": {"B": {"effective_coordination_number": 2.93, "oxygen_bond_angstrom": 1.372, "share_of_its_oxygens_on_Si": 0.24, "share_of_its_oxygens_on_Hf": 0.82}, "Nb": {"effective_coordination_number": 4.14, "oxygen_bond_angstrom": 1.878, "share_of_its_oxygens_on_Si": 0.25, "share_of_its_oxygens_on_Hf": 0.62}}, "Si_O_Si_bridges": 43, "oxygens_on_one_Si": 10, "O_O_bonds": 0}, "structure_from_the_learned_potentials": {"cell_angstrom": [10.5, 10.5, 29.0], "elements": "O Si O O Si O O O Si O O O Si Si O O Si O O Si Si Si O O O O O O O Si Si O O Si O Si Si O Si O O O O O O O Si O O Si O Si O Si O Si O O O Si O O O Si O O Si Si O O O O O O Hf O O Hf O Hf O Hf O O Hf O O O O O O Hf O O Hf Hf O O Hf O Hf O O O O O O Hf Hf Hf O Hf O Hf Hf O Hf O O O O Hf O O O Hf Hf O O Hf O O O Hf O O Hf O O O Hf O O O B O O B B O B O Nb B O O O O O O O B O O O Nb", "tags": "1110100111100111100000000110110111001101000010001111101001101001000010112221222212112121221121211111221121111122211211221122122112221211122212211111111111111111111111", "positions_angstrom": [[0.257, 8.211, 12.427], [10.467, 9.657, 11.73], [5.975, 6.18, 9.203], [5.727, 4.44, 7.394], [4.109, 8.264, 11.689], [9.86, 3.636, 5.994], [4.069, 10.345, 7.733], [7.657, 7.834, 10.545], [4.125, 9.309, 16.314], [6.91, 3.883, 9.781], [5.593, 7.845, 12.342], [3.89, 1.062, 5.39], [5.192, 7.603, 6.178], [6.292, 1.094, 10.956], [1.117, 4.412, 9.792], [3.263, 5.713, 9.163], [1.651, 5.847, 9.278], [2.062, 2.992, 5.743], [9.553, 6.292, 6.152], [6.739, 4.906, 8.551], [4.602, 10.347, 6.187], [10.162, 10.208, 6.62], [0.714, 2.523, 7.93], [4.682, 3.587, 5.306], [3.867, 2.398, 7.649], [7.698, 8.853, 13.118], [2.676, 1.406, 12.668], [0.279, 1.008, 5.823], [8.892, 2.336, 8.842], [8.544, 8.674, 9.447], [3.622, 2.554, 6.029], [1.417, 10.081, 11.141], [5.762, 1.728, 12.371], [6.933, 8.664, 11.719], [6.201, 0.14, 6.355], [4.479, 6.776, 9.022], [1.368, 7.106, 12.082], [0.438, 1.922, 10.415], [4.22, 1.172, 8.675], [3.147, 1.08, 9.926], [7.399, 4.626, 5.418], [4.439, 8.884, 5.48], [8.222, 4.952, 7.865], [5.248, 6.187, 5.384], [5.595, 1.393, 9.517], [1.017, 6.368, 7.86], [5.783, 4.693, 5.801], [9.318, 7.638, 8.488], [1.268, 6.866, 10.481], [0.383, 3.494, 10.883], [3.904, 9.849, 11.833], [2.764, 0.421, 11.365], [9.866, 0.117, 12.833], [8.778, 4.847, 6.318], [6.422, 10.007, 11.053], [7.301, 9.563, 6.858], [8.658, 9.953, 6.079], [0.963, 3.62, 12.371], [2.915, 7.487, 12.423], [10.303, 7.266, 7.244], [7.777, 1.723, 10.981], [10.142, 0.188, 8.174], [4.367, 7.405, 7.548], [8.208, 3.014, 10.131], [7.586, 9.566, 8.46], [0.325, 8.695, 6.59], [10.347, 1.604, 8.941], [0.586, 2.57, 6.315], [9.299, 3.893, 10.963], [6.732, 8.081, 6.455], [9.487, 9.552, 10.429], [4.247, 7.927, 10.125], [8.709, 9.409, 21.68], [5.209, 6.686, 21.879], [1.71, 8.161, 23.265], [6.675, 5.586, 19.866], [3.451, 1.765, 23.688], [10.456, 0.324, 22.158], [5.202, 4.157, 21.682], [10.456, 5.573, 22.165], [4.736, 10.019, 17.614], [5.211, 8.16, 23.269], [3.552, 5.428, 20.007], [10.425, 4.275, 14.401], [6.957, 0.322, 22.166], [0.17, 8.175, 19.147], [6.955, 1.762, 23.694], [8.784, 1.996, 18.866], [10.459, 9.456, 23.632], [1.707, 6.686, 21.877], [6.685, 2.525, 20.049], [8.788, 9.436, 19.496], [1.706, 1.436, 21.873], [10.054, 5.734, 16.866], [8.703, 2.909, 23.27], [1.688, 9.677, 19.488], [3.452, 0.152, 20.077], [6.794, 3.849, 12.994], [6.777, 7.354, 14.322], [7.011, 3.384, 18.016], [1.704, 2.908, 23.266], [6.962, 9.456, 23.642], [6.706, 4.083, 15.794], [9.035, 10.081, 17.734], [3.459, 7.016, 23.688], [1.029, 5.872, 13.051], [0.844, 3.128, 17.97], [5.004, 9.484, 19.515], [8.651, 0.241, 14.419], [0.922, 4.368, 16.401], [10.456, 1.761, 23.69], [3.457, 5.573, 22.164], [8.708, 6.687, 21.878], [10.188, 1.19, 17.563], [1.914, 4.078, 19.522], [8.706, 1.439, 21.876], [8.285, 4.076, 14.402], [5.637, 7.492, 18.864], [3.461, 9.458, 23.64], [10.46, 7.014, 23.693], [3.563, 2.983, 19.308], [9.915, 6.454, 18.666], [5.214, 9.407, 21.684], [5.207, 1.435, 21.88], [4.786, 5.016, 17.566], [8.71, 8.16, 23.266], [6.956, 5.572, 22.167], [0.105, 5.248, 20.014], [4.411, 2.829, 14.899], [3.456, 0.322, 22.163], [6.947, 4.204, 23.643], [1.713, 9.407, 21.679], [1.393, 0.212, 17.873], [5.203, 2.91, 23.268], [9.943, 0.93, 15.604], [10.412, 0.105, 20.075], [3.581, 6.672, 18.265], [8.698, 4.159, 21.685], [6.961, 7.012, 23.694], [1.704, 4.157, 21.683], [5.278, 3.912, 19.548], [10.449, 4.204, 23.639], [3.452, 4.207, 23.64], [1.728, 2.455, 15.359], [6.765, 6.804, 19.257], [3.338, 10.402, 15.359], [8.789, 3.308, 16.326], [6.745, 2.511, 13.007], [0.647, 4.599, 13.281], [1.903, 5.52, 18.007], [7.532, 3.56, 16.769], [2.771, 4.898, 15.624], [3.038, 1.598, 14.553], [7.608, 2.544, 19.055], [7.724, 8.541, 15.664], [6.938, 0.282, 15.589], [3.194, 8.231, 19.393], [6.905, 10.111, 19.89], [5.225, 6.077, 14.739], [8.051, 7.363, 19.05], [7.834, 1.984, 13.748], [6.721, 9.489, 15.712], [5.472, 8.87, 15.416], [3.415, 7.907, 16.656], [8.106, 6.008, 14.145], [4.604, 4.646, 15.689]]}, "structure_after_r2SCAN": {"cell_angstrom": [10.5, 10.5, 29.0], "elements": "O Si O O Si O O O Si O O O Si Si O O Si O O Si Si Si O O O O O O O Si Si O O Si O Si Si O Si O O O O O O O Si O O Si O Si O Si O Si O O O Si O O O Si O O Si Si O O O O O O Hf O O Hf O Hf O Hf O O Hf O O O O O O Hf O O Hf Hf O O Hf O Hf O O O O O O Hf Hf Hf O Hf O Hf Hf O Hf O O O O Hf O O O Hf Hf O O Hf O O O Hf O O Hf O O O Hf O O O B O O B B O B O Nb B O O O O O O O B O O O Nb", "tags": "1110100111100111100000000110110111001101000010001111101001101001000010112221222212112121221121211111221121111122211211221122122112221211122212211111111111111111111111", "positions_angstrom": [[0.214, 8.246, 12.43], [10.397, 9.694, 11.755], [5.973, 6.179, 9.196], [5.727, 4.44, 7.394], [4.018, 8.248, 11.674], [9.86, 3.636, 5.994], [4.069, 10.345, 7.733], [7.599, 7.821, 10.509], [3.763, 9.307, 16.252], [6.892, 3.864, 9.761], [5.507, 7.831, 12.31], [3.89, 1.062, 5.39], [5.192, 7.603, 6.178], [6.274, 1.087, 10.912], [1.112, 4.413, 9.808], [3.25, 5.725, 9.17], [1.634, 5.852, 9.292], [2.062, 2.992, 5.743], [9.553, 6.292, 6.152], [6.739, 4.906, 8.551], [4.602, 10.347, 6.187], [10.162, 10.208, 6.62], [0.714, 2.523, 7.93], [4.682, 3.587, 5.306], [3.867, 2.398, 7.649], [7.609, 8.811, 13.072], [2.594, 1.452, 12.624], [0.279, 1.008, 5.823], [8.887, 2.326, 8.81], [8.526, 8.663, 9.449], [3.622, 2.554, 6.029], [1.339, 10.124, 11.138], [5.682, 1.771, 12.26], [6.858, 8.641, 11.679], [6.201, 0.14, 6.355], [4.479, 6.776, 9.022], [1.275, 7.1, 12.086], [0.422, 1.934, 10.412], [4.22, 1.172, 8.675], [3.156, 1.061, 9.926], [7.399, 4.626, 5.418], [4.439, 8.884, 5.48], [8.222, 4.952, 7.865], [5.248, 6.187, 5.384], [5.617, 1.383, 9.453], [1.017, 6.368, 7.86], [5.783, 4.693, 5.801], [9.318, 7.638, 8.488], [1.202, 6.872, 10.475], [0.348, 3.502, 10.892], [3.807, 9.825, 11.85], [2.705, 0.431, 11.365], [9.738, 0.137, 12.836], [8.778, 4.847, 6.318], [6.346, 9.997, 11.032], [7.301, 9.563, 6.858], [8.658, 9.953, 6.079], [0.861, 3.631, 12.401], [2.844, 7.432, 12.4], [10.303, 7.266, 7.244], [7.768, 1.688, 10.934], [10.142, 0.188, 8.174], [4.367, 7.405, 7.548], [8.192, 2.99, 10.101], [7.586, 9.566, 8.46], [0.325, 8.695, 6.59], [10.347, 1.604, 8.941], [0.586, 2.57, 6.315], [9.263, 3.898, 10.916], [6.732, 8.081, 6.455], [9.442, 9.548, 10.433], [4.218, 7.935, 10.109], [8.117, 9.359, 21.62], [4.618, 6.636, 21.819], [1.118, 8.11, 23.205], [6.112, 5.539, 19.805], [2.859, 1.714, 23.629], [9.864, 0.274, 22.099], [4.611, 4.106, 21.622], [9.864, 5.522, 22.106], [4.309, 10.025, 17.571], [4.62, 8.109, 23.209], [2.986, 5.41, 19.93], [10.117, 4.31, 14.323], [6.365, 0.272, 22.106], [-0.416, 8.15, 18.956], [6.363, 1.712, 23.634], [8.386, 2.21, 18.992], [9.868, 9.405, 23.572], [1.115, 6.635, 21.817], [6.179, 2.528, 20.072], [8.204, 9.37, 19.442], [1.114, 1.386, 21.813], [9.547, 5.588, 16.752], [8.111, 2.858, 23.21], [1.1, 9.644, 19.433], [2.87, 0.107, 20.009], [6.567, 3.905, 13.019], [6.513, 7.432, 14.331], [6.46, 3.222, 17.963], [1.112, 2.858, 23.206], [6.371, 9.405, 23.582], [6.364, 4.154, 15.812], [8.291, 10.273, 17.78], [2.867, 6.966, 23.629], [0.854, 5.881, 13.036], [0.398, 3.122, 17.876], [4.439, 9.46, 19.478], [8.381, 0.202, 14.356], [0.585, 4.364, 16.346], [9.864, 1.711, 23.63], [2.865, 5.523, 22.104], [8.116, 6.636, 21.818], [9.613, 1.253, 17.603], [1.385, 4.077, 19.477], [8.114, 1.389, 21.816], [7.991, 4.107, 14.484], [5.087, 7.463, 18.838], [2.87, 9.408, 23.58], [9.869, 6.963, 23.633], [3.018, 2.962, 19.254], [9.377, 6.394, 18.529], [4.623, 9.356, 21.624], [4.615, 1.385, 21.82], [4.352, 5.017, 17.527], [8.118, 8.109, 23.206], [6.364, 5.521, 22.107], [-0.441, 5.253, 19.915], [4.101, 2.877, 14.908], [2.864, 0.272, 22.103], [6.355, 4.154, 23.583], [1.121, 9.357, 21.619], [0.805, 0.24, 17.872], [4.612, 2.86, 23.208], [9.58, 0.814, 15.635], [9.809, 0.033, 20.017], [3.092, 6.67, 18.19], [8.106, 4.108, 21.625], [6.369, 6.962, 23.634], [1.112, 4.107, 21.623], [4.742, 3.857, 19.51], [9.857, 4.154, 23.579], [2.86, 4.157, 23.58], [1.389, 2.483, 15.264], [6.213, 6.75, 19.189], [2.989, 10.415, 15.301], [8.32, 3.081, 16.35], [6.608, 2.561, 12.963], [0.44, 4.613, 13.269], [1.41, 5.519, 17.907], [7.071, 3.437, 16.767], [2.444, 4.93, 15.548], [2.759, 1.639, 14.539], [7.127, 2.569, 19.103], [7.442, 8.816, 15.551], [6.49, 0.457, 15.286], [2.614, 8.209, 19.273], [6.33, 10.066, 19.87], [4.938, 6.167, 14.729], [7.496, 7.279, 18.923], [7.717, 2.052, 13.659], [6.348, 9.678, 15.564], [5.154, 8.92, 15.385], [3.062, 7.889, 16.548], [7.798, 6.058, 14.255], [4.281, 4.722, 15.649]]}, "run_times": ["melt and quench of 2 cells with the learned potential PET-MAD, 64 runs (166 atoms): 2,622 to 7,358 s each on 4 vCPUs (AMD EPYC, Intel Xeon).", "r²SCAN relaxation, 128 runs (166 atoms): 108 to 1,376 s each on 16 vCPUs (AMD EPYC, Intel Xeon).", "HSE06 single point, 4 runs (166 atoms): 600 to 848 s each on 16 vCPUs (AMD EPYC, Intel Xeon)."]}